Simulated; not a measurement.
{"formula": "Ti", "space_group": "P6_3/mmc", "property": "plasma frequency and Fermi velocity", "method": {"name": "r²SCAN", "program": "The DFT code and BoltzTraP2 26.3.1", "known_error": "In our tests on 28 metals, its plasma frequencies missed the measured ones by 13% in the median and were mostly too high, most of all in the magnets Fe and FeSn, at 1.7 and 2.6 times the measured."}, "notes": ["BoltzTraP2 interpolated the bands from 416 irreducible k-points. The sums over the Fermi surface are at 300 K, without spin–orbit coupling. The plasma frequency is Drude's, unscreened. All electrons are taken to have one mean free path λ, which isn't calculated. Correlations that make electrons heavier are left out.", "The remaining notes are on the crystal's structure and ground state.", "A real form can lie above another if it is made at high pressure or temperature. DFT can also misrank two forms, as r²SCAN puts rutile above anatase, and hcp Co above bcc."], "caution": "The crystal's structure or ground state is in some doubt; see the notes after the results.", "values": {"plasma_frequency_eV": 3.97, "rms_fermi_velocity_1e5_m_per_s": 3.62, "resistivity_times_mean_free_path_1e-16_ohm_m2": 11.8, "lowest_plasma_frequency_eV": 3.86, "highest_plasma_frequency_eV": 4.17, "resistivity_times_mean_free_path_along_best_axis_1e-16_ohm_m2": 10.2, "resistivity_times_mean_free_path_along_worst_axis_1e-16_ohm_m2": 12.9}, "measured": ["Measured: plasma energy 2.52 eV (Drude fit by eye to infrared optical constants)."], "structure": {"cell": {"a": 2.936, "c": 4.638}, "sites": [["Ti", "2c", "1/3", "2/3", 0.25]], "relaxed_in": "r²SCAN", "starting_structure": "a measured one from the Crystallography Open Database"}, "ground_state": {"method": "r²SCAN", "program": "dft", "energy_above_hull_meV_per_atom": 22, "magnetic_order": "none"}, "notes_on_the_results": {"notes": ["The plasma frequency is 3.86 eV in the ab plane and 4.17 along c, with a root mean square of 3.97.", "The resistivity times λ is 12.9 × 10⁻¹⁶ Ω m² in the ab plane and 10.2 along c, with a harmonic mean of 11.8.", "The remaining notes are on the crystal's structure and ground state.", "The crystal lies 22 meV per atom above another structure of this formula, one from the Materials Project in space group P6/mmm."]}, "run_times": {"this_property": ["r²SCAN single point with band energies, 3 runs (2 atoms, 1,521 k-points): from 2 s (bands at 180 k-points) to 2 s (bands at 320 k-points) on 4 vCPUs (AMD EPYC), summing to 6 s.", "BoltzTraP2, band interpolation and Boltzmann transport, 2 runs (2 atoms, 4 bands): 5 s (416 irreducible k-points) and 6 s (180 irreducible k-points) on 4 vCPUs (Intel Xeon).", "Together these used 68 vCPU-seconds."]}}